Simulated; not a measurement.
{"material": "amorphous SiO₂/largely crystalline HfO₂ with an oxide layer of 75% Pr and 25% Zr", "family": "dipole layers between amorphous silica and largely crystalline hafnia", "design": {"dopant": "Zr", "codopant": "Pr", "share": 75}, "added_cations_1e14_per_cm2": {"Pr": 5.44, "Zr": 1.81}, "method": "Learned potentials made this structure. NEP89 quenched the two films, and PET-MAD relaxed them, and then, with every mass set to 25 u, melted the middle of the stack at 5000 K, held it at 3200 K for 4.5 ps, cooled it to 1400 K in 9 ps and then to 100 K, and relaxed it. r²SCAN in our DFT code at 500 eV (PAW, Γ point, dipole correction) then relaxed it for up to 12 steps, towards 0.12 eV/Å. Atoms tagged 0 stayed where the potentials put them, and those tagged 2 moved as one body. The undoped stacks' and crystalline oxides' values were calculated beforehand in our DFT code, with the same PAW files. A threshold shift is the vacuum step of a blank, which is the same stack with a layer of HfO₂, less this stack's. The learned potential is poor for open 4f shells, so it melted La in place of Pr, and only the DFT relaxation tells the two apart. There Pr is trivalent, with its 4f electrons held in the core, so their levels are left out of the gap.", "check_against_measurements": "This method missed its check: for six elements, differences between mean shifts were 0.32 V off, where 0.25 was allowed and predicting no change gives 0.44. That supports a large change's direction, and not its size. The other quantities are unchecked. No measured shift was compared for Pr. No measured shift was compared for Zr.", "limits": "There is no silicon channel, gate metal or fixed charge, and the layer was put at the interface by hand. The potentials have no explicit long-range electrostatics. PET-MAD's energies favour large dipoles more than r²SCAN's do, so it probably exaggerates differences between layers. The slab's free faces can set its gap. The melt's height is fixed by an assumed volume for each oxide, which the added thickness mostly repeats.", "note": "This is one small glass. Its step scatters from glass to glass by 0.6 to 1.2 V, depending on the layer, so only the mean of many is a prediction. A state's shares are as our DFT code divides it among the atoms, and another division would give other shares.", "caution": "Some of these results are doubtful; see the notes after them.", "zero_of_the_shifts": "The blank only adds HfO₂ to HfO₂, which should shift nothing, yet its vacuum step lies 0.26 ± 0.05 V from that of the stack with no layer, for an unknown cause. So the zero of these shifts is unsure by about that much, and those from the blank were mostly more negative than the measured ones.", "threshold_shift_of_all_cells_V": {"mean": -0.411, "standard_error": 0.062, "cells": 128, "mean_from_the_stack_with_no_layer": -0.146}, "r2SCAN": {"vacuum_step_hafnia_less_silica_eV": -0.333, "slab_gap_eV": 3.897, "highest_filled_state_shares": {"O": 0.95, "Si": 0.0, "Hf": 0.05, "Zr": 0.0, "Pr": 0.0}, "lowest_empty_state_shares": {"O": 0.4, "Si": 0.0, "Hf": 0.39, "Zr": 0.0, "Pr": 0.2}, "threshold_shift_V": -1.019, "largest_force_left_eV_per_angstrom": 0.087, "dopants": {"Pr": {"effective_coordination_number": 5.69, "oxygen_bond_angstrom": 2.436, "share_of_its_oxygens_on_Si": 0.3, "share_of_its_oxygens_on_Hf": 0.67}, "Zr": {"effective_coordination_number": 5.0, "oxygen_bond_angstrom": 2.06, "share_of_its_oxygens_on_Si": 0.33, "share_of_its_oxygens_on_Hf": 0.56}}, "Si_O_Si_bridges": 43, "oxygens_on_one_Si": 10, "O_O_bonds": 0}, "structure_from_the_learned_potentials": {"cell_angstrom": [10.5, 10.5, 29.0], "elements": "O O O O Si O O Si O Si O Si O O O O O Si Si O O Si Si Si O Si O O O Si O O O Si Si O O O Si O Si O O Si O Si O O Si O O O O O Si O O O O O O Si O Si Si O O O Si O O Si O O Hf O O O O O Hf O Hf Hf O O O Hf Hf O Hf Hf O O Hf Hf O O O O O O O O O Hf O O Hf Hf O O O O O O O Hf O O O Hf Hf Hf O Hf Hf O O O Hf O O O Hf O O O Hf O Hf O Hf O O O O O Zr Zr O Pr O Pr O O Pr O O Pr Pr O Pr O O", "tags": "111010101100111010101010011111110101000001110000000000011001110011110001112212122212112122222111111122121221212212112121112111222212211221112122111111111111111111111", "positions_angstrom": [[2.966, 5.51, 11.401], [7.628, 7.925, 9.758], [9.648, 2.387, 12.017], [5.884, 2.443, 5.382], [0.42, 8.928, 11.461], [0.564, 1.267, 5.297], [7.042, 0.153, 16.006], [8.22, 1.629, 8.182], [9.254, 6.14, 8.915], [4.126, 5.136, 10.258], [4.979, 0.571, 7.148], [3.121, 4.092, 7.565], [7.72, 8.083, 15.54], [1.513, 7.719, 11.868], [9.612, 10.068, 15.78], [8.508, 2.124, 5.143], [0.682, 9.178, 9.829], [9.2, 8.319, 5.76], [1.653, 8.282, 8.885], [8.0, 7.351, 5.153], [7.011, 7.816, 12.473], [5.835, 0.018, 8.401], [8.036, 7.513, 11.305], [1.862, 1.843, 8.66], [3.276, 1.653, 5.514], [4.489, 7.806, 8.917], [8.481, 1.602, 9.772], [3.291, 4.854, 8.942], [9.393, 3.814, 9.846], [1.595, 6.375, 10.985], [8.224, 5.836, 11.214], [1.542, 6.738, 9.412], [7.012, 6.582, 7.43], [9.475, 5.332, 10.271], [3.934, 6.487, 6.052], [3.179, 8.657, 9.347], [9.583, 1.3, 7.379], [5.411, 6.386, 5.358], [4.66, 1.943, 6.332], [0.157, 7.94, 5.11], [6.974, 6.236, 5.829], [8.205, 8.858, 17.791], [3.133, 1.934, 9.63], [9.778, 2.344, 10.436], [1.915, 0.639, 7.568], [9.534, 1.0, 5.776], [1.792, 3.168, 7.697], [2.84, 7.321, 5.193], [8.152, 7.243, 8.391], [7.395, 0.229, 7.994], [2.162, 9.77, 5.307], [4.149, 7.168, 7.494], [7.429, 4.682, 5.511], [3.195, 5.057, 6.277], [1.643, 8.293, 5.69], [5.57, 1.093, 9.64], [4.903, 6.555, 9.948], [9.048, 9.944, 5.508], [7.467, 2.858, 7.424], [9.473, 8.184, 11.574], [5.551, 5.375, 13.272], [8.137, 9.517, 16.225], [4.41, 3.12, 7.421], [1.981, 0.748, 5.922], [4.496, 1.994, 10.453], [0.632, 1.823, 9.715], [5.583, 8.977, 8.742], [4.872, 3.688, 10.674], [7.337, 3.072, 5.816], [9.196, 7.953, 7.362], [1.437, 8.235, 7.287], [4.134, 1.6, 13.522], [2.147, 9.439, 15.801], [0.389, 8.574, 20.305], [2.263, 0.534, 23.462], [0.511, 6.932, 23.886], [4.362, 1.325, 11.904], [2.266, 9.781, 21.878], [9.934, 0.539, 18.684], [5.764, 9.788, 21.874], [9.262, 0.535, 23.46], [5.764, 7.261, 22.075], [9.234, 9.446, 19.592], [5.763, 0.538, 23.458], [4.4, 0.346, 14.508], [5.294, 2.734, 13.806], [5.763, 2.011, 22.068], [9.088, 4.331, 15.416], [7.514, 8.375, 22.358], [7.514, 4.492, 23.831], [5.763, 5.787, 23.463], [0.515, 3.12, 22.36], [4.014, 4.492, 23.835], [0.9, 2.903, 20.256], [7.825, 6.751, 17.462], [1.955, 3.26, 16.446], [8.439, 3.218, 16.949], [8.057, 5.37, 18.939], [6.764, 5.665, 16.153], [6.067, 6.885, 18.585], [0.513, 4.49, 23.831], [9.264, 7.256, 22.065], [4.807, 7.512, 15.077], [7.516, 6.935, 23.885], [1.174, 1.447, 16.194], [7.514, 3.124, 22.357], [2.263, 7.253, 22.072], [0.31, 5.436, 11.202], [4.012, 8.373, 22.362], [5.685, 9.285, 19.409], [7.514, 9.742, 23.833], [0.512, 9.74, 23.829], [3.912, 3.613, 16.008], [2.263, 2.003, 22.07], [2.052, 10.188, 18.723], [7.482, 8.577, 20.251], [4.011, 6.933, 23.89], [5.74, 1.988, 19.759], [9.264, 2.006, 22.07], [2.845, 7.482, 17.57], [3.872, 2.937, 20.362], [2.319, 4.389, 19.639], [4.013, 3.124, 22.36], [2.198, 8.193, 19.358], [4.352, 0.488, 19.832], [0.749, 10.158, 17.042], [2.263, 5.784, 23.463], [5.763, 4.539, 21.876], [4.013, 1.683, 23.886], [4.015, 9.742, 23.835], [2.503, 1.294, 19.841], [7.512, 1.685, 23.883], [9.261, 9.784, 21.875], [2.613, 2.552, 18.311], [6.176, 5.051, 19.677], [9.264, 4.533, 21.874], [0.513, 1.682, 23.889], [1.474, 6.227, 19.355], [1.01, 6.358, 17.274], [4.019, 8.342, 20.218], [9.263, 5.786, 23.457], [4.975, 9.392, 17.548], [0.514, 8.37, 22.357], [2.266, 4.532, 21.879], [5.81, 3.474, 18.374], [9.594, 6.009, 16.605], [0.382, 3.641, 15.01], [7.313, 3.206, 20.327], [6.667, 6.799, 14.225], [4.077, 9.263, 15.801], [6.883, 0.512, 19.199], [0.142, 1.352, 13.933], [8.212, 5.432, 13.924], [3.508, 4.62, 13.864], [4.106, 5.272, 19.29], [0.351, 8.265, 17.818], [6.371, 2.289, 16.057], [2.19, 5.499, 15.862], [8.1, 2.792, 14.409], [4.455, 5.89, 16.989], [7.234, 3.76, 12.596], [0.535, 10.194, 12.386], [9.317, 3.122, 19.005], [2.681, 2.334, 13.7], [0.941, 4.332, 17.895]]}, "structure_after_r2SCAN": {"cell_angstrom": [10.5, 10.5, 29.0], "elements": "O O O O Si O O Si O Si O Si O O O O O Si Si O O Si Si Si O Si O O O Si O O O Si Si O O O Si O Si O O Si O Si O O Si O O O O O Si O O O O O O Si O Si Si O O O Si O O Si O O Hf O O O O O Hf O Hf Hf O O O Hf Hf O Hf Hf O O Hf Hf O O O O O O O O O Hf O O Hf Hf O O O O O O O Hf O O O Hf Hf Hf O Hf Hf O O O Hf O O O Hf O O O Hf O Hf O Hf O O O O O Zr Zr O Pr O Pr O O Pr O O Pr Pr O Pr O O", "tags": "111010101100111010101010011111110101000001110000000000011001110011110001112212122212112122222111111122121221212212112121112111222212211221112122111111111111111111111", "positions_angstrom": [[2.968, 5.515, 11.395], [7.631, 7.934, 9.741], [9.665, 2.47, 11.978], [5.884, 2.443, 5.382], [0.424, 8.958, 11.451], [0.564, 1.267, 5.297], [7.201, 0.292, 15.972], [8.22, 1.629, 8.182], [9.273, 6.155, 8.891], [4.13, 5.139, 10.256], [4.979, 0.571, 7.148], [3.121, 4.092, 7.565], [7.792, 8.18, 15.399], [1.533, 7.757, 11.857], [9.719, 10.138, 15.63], [8.508, 2.124, 5.143], [0.68, 9.189, 9.811], [9.2, 8.319, 5.76], [1.656, 8.291, 8.885], [8.0, 7.351, 5.153], [7.018, 7.852, 12.405], [5.835, 0.018, 8.401], [8.059, 7.51, 11.273], [1.862, 1.843, 8.66], [3.276, 1.653, 5.514], [4.489, 7.811, 8.917], [8.478, 1.644, 9.769], [3.294, 4.852, 8.941], [9.48, 3.832, 9.762], [1.602, 6.402, 10.993], [8.225, 5.822, 11.159], [1.564, 6.746, 9.414], [7.012, 6.582, 7.43], [9.504, 5.338, 10.238], [3.934, 6.487, 6.052], [3.183, 8.672, 9.334], [9.583, 1.3, 7.379], [5.411, 6.386, 5.358], [4.66, 1.943, 6.332], [0.157, 7.94, 5.11], [6.974, 6.236, 5.829], [8.354, 8.912, 17.646], [3.139, 1.935, 9.62], [9.798, 2.368, 10.407], [1.915, 0.639, 7.568], [9.534, 1.0, 5.776], [1.792, 3.168, 7.697], [2.84, 7.321, 5.193], [8.152, 7.243, 8.391], [7.395, 0.229, 7.994], [2.162, 9.77, 5.307], [4.149, 7.168, 7.494], [7.429, 4.682, 5.511], [3.195, 5.057, 6.277], [1.643, 8.293, 5.69], [5.576, 1.096, 9.633], [4.903, 6.56, 9.942], [9.048, 9.944, 5.508], [7.467, 2.858, 7.424], [9.505, 8.152, 11.537], [5.655, 5.387, 13.182], [8.237, 9.598, 16.104], [4.41, 3.12, 7.421], [1.981, 0.748, 5.922], [4.498, 1.988, 10.453], [0.637, 1.799, 9.707], [5.586, 8.976, 8.728], [4.869, 3.686, 10.669], [7.337, 3.072, 5.816], [9.196, 7.953, 7.362], [1.437, 8.235, 7.287], [4.241, 1.594, 13.526], [2.182, 9.534, 15.646], [0.695, 8.61, 20.179], [2.552, 0.526, 23.313], [0.799, 6.924, 23.738], [4.356, 1.309, 11.893], [2.555, 9.772, 21.729], [10.111, 0.588, 18.59], [6.052, 9.78, 21.726], [9.551, 0.527, 23.311], [6.052, 7.252, 21.926], [9.491, 9.425, 19.45], [6.052, 0.529, 23.31], [4.484, 0.327, 14.492], [5.445, 2.704, 13.733], [6.052, 2.002, 21.92], [9.292, 4.418, 15.286], [7.803, 8.366, 22.209], [7.802, 4.484, 23.683], [6.052, 5.779, 23.314], [0.803, 3.112, 22.211], [4.303, 4.483, 23.686], [1.17, 2.92, 20.114], [7.992, 6.809, 17.343], [2.126, 3.32, 16.33], [8.68, 3.313, 16.821], [8.268, 5.387, 18.781], [6.892, 5.718, 16.064], [6.273, 6.922, 18.486], [0.802, 4.482, 23.683], [9.552, 7.248, 21.917], [4.881, 7.503, 14.989], [7.805, 6.926, 23.736], [1.201, 1.564, 16.145], [7.803, 3.116, 22.209], [2.552, 7.245, 21.923], [0.315, 5.462, 11.198], [4.301, 8.364, 22.213], [5.967, 9.216, 19.246], [7.802, 9.734, 23.684], [0.8, 9.731, 23.68], [4.127, 3.721, 15.939], [2.552, 1.995, 21.922], [2.267, 10.265, 18.536], [7.788, 8.498, 20.107], [4.3, 6.925, 23.741], [6.033, 1.913, 19.654], [9.553, 1.998, 21.922], [3.027, 7.651, 17.338], [4.161, 2.945, 20.207], [2.57, 4.425, 19.508], [4.301, 3.115, 22.211], [2.469, 8.301, 19.208], [4.602, 0.477, 19.653], [0.854, 10.239, 16.922], [2.552, 5.775, 23.315], [6.051, 4.53, 21.728], [4.301, 1.675, 23.737], [4.303, 9.733, 23.686], [2.782, 1.339, 19.679], [7.801, 1.676, 23.735], [9.55, 9.775, 21.726], [2.833, 2.617, 18.16], [6.428, 5.001, 19.527], [9.553, 4.525, 21.725], [0.802, 1.673, 23.741], [1.802, 6.302, 19.162], [1.183, 6.444, 17.157], [4.281, 8.337, 20.072], [9.552, 5.778, 23.309], [5.181, 9.385, 17.428], [0.803, 8.361, 22.208], [2.554, 4.524, 21.73], [6.073, 3.392, 18.238], [9.778, 6.101, 16.467], [0.571, 3.739, 14.841], [7.594, 3.203, 20.177], [6.736, 6.838, 14.158], [4.114, 9.218, 15.77], [7.188, 0.439, 19.176], [0.102, 1.424, 13.934], [8.311, 5.486, 13.836], [3.615, 4.633, 13.795], [4.357, 5.26, 19.132], [0.461, 8.34, 17.752], [6.567, 2.435, 15.981], [2.372, 5.553, 15.764], [8.324, 2.823, 14.329], [4.626, 5.933, 16.897], [7.322, 3.796, 12.56], [0.496, 10.243, 12.348], [9.584, 3.114, 18.881], [2.82, 2.383, 13.754], [1.103, 4.394, 17.779]]}, "notes_on_the_results": {"known_limit": "Where our DFT code holds a lanthanide's 4f shell in the core, it uses pslibrary's PAW files with an added f projector. That projector was set by agreement with VASP, so a repeat in VASP isn't wholly independent. "}, "run_times": ["melt and quench of 2 cells with the learned potential PET-MAD, 64 runs (165 atoms): 2,134 to 5,197 s each on 4 vCPUs (AMD EPYC, Intel Xeon).", "r²SCAN relaxation in our DFT code, 128 runs (165 atoms): 143 to 984 s each on 16 vCPUs (AMD EPYC, Intel Xeon).", "HSE06 single point in our DFT code, 4 runs (165 atoms): 661 to 1,002 s each on 16 vCPUs (AMD EPYC, Intel Xeon)."]}